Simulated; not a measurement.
{"material": "amorphous Ni₇₃Si₂₇", "nominal_atomic_percent": {"Ni": 73.0, "Si": 27.0}, "how_its_cells_were_made": "The learned potential PET-MAD-S 1.6 cooled 6 melts of about 100 atoms (starting temperature 1600 to 2000 K) at 19 to 180 K/ps, with its pressure corrected to DFT's, to 45% of their starting temperature, and then to 300 K in a few ps. VASP, in r²SCAN at one k-point, with collinear spin from a ferromagnetic start, then relaxed each glass's atoms and volume at 0 K. So fast a quench leaves more disorder than a real glass has, and the composition may really crystallise or unmix.", "cell": "Number 1 of 6. One cell's values scatter about the glass's.", "atoms_in_the_cell": {"Ni": 73, "Si": 27}, "structure": {"method": "A learned potential's quench, relaxed in r²SCAN by VASP.", "cubic_cell_side_angstrom": 10.262, "positions_angstrom": {"Ni": [[7.91, 3.26, 7.84], [8.04, 8.5, 7.67], [8.62, 5.73, 4.68], [2.98, 3.96, 4.35], [8.01, 0.71, 7.72], [7.75, 5.12, 9.44], [5.29, 8.3, 10.13], [6.99, 3.94, 5.55], [7.47, 9.7, 9.83], [1.55, 0.16, 9.73], [3.37, 1.44, 3.23], [6.93, 8.75, 1.65], [0.07, 6.43, 2.32], [3.46, 4.43, 8.74], [6.84, 3.56, 0.85], [3.25, 2.26, 9.75], [3.98, 5.95, 7.08], [5.98, 1.7, 6.4], [4.87, 9.98, 2.13], [1.72, 10.22, 2.45], [9.73, 8.86, 9.68], [1.76, 5.98, 8.2], [5.35, 5.85, 9.3], [8.7, 7.32, 0.82], [4.62, 9.81, 6.35], [9.63, 6.75, 8.69], [9.88, 1.17, 3.51], [0.85, 2.54, 5.49], [3.34, 1.57, 5.57], [1.49, 8.32, 8.39], [5.56, 2.98, 8.83], [4.91, 4.5, 2.46], [6.99, 0.91, 1.51], [9.68, 0.21, 5.68], [3.62, 6.09, 0.93], [7.12, 9.88, 5.68], [2.97, 8.67, 0.74], [0.67, 4.78, 4.36], [1.13, 8.6, 5.87], [4.31, 3.55, 6.6], [1.3, 6.89, 0.15], [1.95, 0.28, 7.13], [4.72, 7.41, 5.31], [7.94, 5.93, 7.1], [0.02, 4.31, 8.25], [3.7, 9.48, 8.65], [3.85, 6.28, 3.46], [9.0, 3.37, 4.03], [9.18, 3.26, 10.22], [2.81, 3.34, 1.77], [0.7, 1.75, 1.25], [9.45, 0.93, 9.69], [9.17, 10.08, 1.56], [6.05, 8.66, 3.87], [2.18, 2.7, 7.56], [2.1, 7.71, 2.85], [0.14, 6.2, 6.51], [8.32, 5.13, 2.12], [5.12, 2.82, 4.22], [0.03, 9.02, 3.57], [8.96, 8.17, 5.52], [10.1, 1.89, 7.52], [1.63, 4.45, 0.02], [8.28, 7.51, 3.17], [5.26, 0.64, 9.95], [6.38, 6.27, 1.21], [2.36, 6.5, 5.26], [7.26, 1.58, 3.91], [4.96, 2.18, 1.62], [5.62, 7.7, 7.61], [3.4, 9.3, 4.22], [6.39, 6.08, 3.71], [0.21, 4.0, 2.01]], "Si": [[0.63, 8.64, 1.32], [6.07, 9.88, 8.04], [0.95, 2.45, 9.41], [8.3, 1.96, 5.86], [1.96, 4.56, 6.4], [3.45, 7.17, 9.17], [8.71, 2.31, 1.92], [8.13, 9.71, 3.6], [6.89, 3.8, 3.19], [4.1, 1.4, 7.79], [7.22, 7.31, 9.39], [0.3, 7.02, 4.43], [4.81, 7.73, 2.12], [1.37, 2.59, 3.34], [6.93, 7.36, 5.64], [4.89, 5.09, 5.06], [3.23, 0.67, 0.98], [9.8, 5.4, 0.2], [9.37, 4.2, 6.2], [3.14, 8.15, 6.75], [5.23, 0.52, 4.37], [10.09, 9.75, 7.72], [6.05, 4.76, 7.49], [7.33, 1.82, 9.66], [1.55, 0.31, 4.74], [2.07, 5.36, 2.48], [4.6, 4.05, 0.34]]}}, "density": {"method": "The volume that VASP's r²SCAN gave after the learned potential's quench.", "known_error": "Against 31 measured amorphous metals it was 3% high on average, and its root-mean-square error in a change was 9%.", "g_per_cm3": 7.75}}